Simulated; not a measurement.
{"formula": "MgSn2F6", "space_group": "P2_1/c", "property": "spin–orbit splittings at the band edges", "method": {"name": "r²SCAN with spin–orbit coupling", "program": "dft", "known_error": "In our tests on 11 semiconductors with no atom heavier than tellurium, r²SCAN's split-off energies were typically 5% under the measured ones (in Carrier and Wei, arXiv:cond-mat/0403409), while its gaps are usually too narrow, and its spin splittings have had only one test against measurement (Sakano et al., arXiv:1205.3005)."}, "notes": ["The bands, and so the gap, were made self-consistent with spin–orbit coupling, with no atom moved.", "The crystal has an inversion, which with time reversal keeps every level twofold, so no band's spins are split.", "Coordinates of k are in the reciprocal axes of the conventional cell.", "The remaining notes are on the crystal's structure and ground state.", "The gap of a halide in r²SCAN is typically 25 to 35% too narrow, by our tests."], "values": {"r²SCAN_gap_without_the_coupling_eV": 4.54, "r²SCAN_gap_with_the_coupling_eV": 4.49, "valence_top_at": "near k = (0, 0.42, 0)", "conduction_bottom_at": "zone-boundary point k = (0.5, 0.5, −0.5)", "valence_spin_splitting_meV": 0, "valence_spin_splitting_coefficient_α_eV_Å": 0, "conduction_spin_splitting_meV": 0, "conduction_spin_splitting_coefficient_α_eV_Å": 0}, "structure": {"cell": {"a": 5.533, "b": 7.756, "c": 9.393, "beta": 124.01}, "sites": [["Mg", "2a", 0, 0, 0], ["Sn", "4e", 0.2648, 0.1197, 0.7411], ["F", "4e", 0.1799, 0.1169, 0.2239], ["F", "4e", 0.2978, 0.6848, 0.6088], ["F", "4e", 0.2715, 0.1313, 0.9657]], "relaxed_in": "r²SCAN", "starting_structure": "a calculated one from the Alexandria database"}, "ground_state": {"method": "r²SCAN", "program": "dft", "energy_above_hull_meV_per_atom": 24, "magnetic_order": "none"}, "notes_on_the_results": {"notes": ["Without the coupling, neither edge is a threefold level that lies clear of the other bands, so no split-off energy is given.", "The remaining notes are on the crystal's structure and ground state.", "An estimate puts this formula's other structure higher. It rests on a stored DFT result in the DFT code's r²SCAN+rVV10, shifted by a fit to the scale of the DFT code's r²SCAN. Only the shift depends on a structure that a learned potential relaxed."]}, "run_times": {"this_property": ["r²SCAN+SOC single point with band energies (18 atoms, 36 k-points, with a search for the band edges over many further k-points): 16 s on 16 vCPUs (AMD EPYC)."]}}